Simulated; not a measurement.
{"property": "energy of a planar fault", "host": "Pt3Ti", "host_structure": "L1₂", "fault": "antiphase boundary on (1 1 1), with a shift of 1/2[1 -1 0]", "series": ["The antiphase boundary on (1 1 1), with a shift of 1/2[1 -1 0] in L1₂ crystals", "Planar faults in L1₂ Pt3Ti"], "definition": "The energy is the excess over the perfect crystal, for each unit of the fault's area.", "method": "r²SCAN, with plane waves and PAW, in a periodic cell of 44 atoms with no vacuum, and one fault in its 25 Å. The learned potential PET-MAD relaxed 4 shaken starts, and 4 in cells doubled in the plane. r²SCAN relaxed the ideal structure, the potential's lowest and a shake of the best, with the atoms and the cell's third vector free. No atom was added or removed. The plane waves faded out smoothly about a cutoff of 570 eV, with Gaussian smearing of 0.2 eV, and energies are taken to zero width. It was relaxed on 8×8×2 k-points, and its energy is on 15×15×4. The DFT code's search for lower electronic states ran on each final structure, on the coarser mesh, and included magnetic ones. PBEsol, RPBE and LDA repeated it as single points on r²SCAN's structures, at 330, 330 and 330 eV. The structures were scaled by 0.995 for PBEsol, 1.013 for RPBE and 0.988 for LDA, which brings the pure host to that functional's own volume. There is no spin–orbit coupling, and no vibration or temperature. Neighbours are listed out to 3.38 Å, or to 1.22 times the nearest one's distance if that is more.", "known_errors": "This method missed its check against measurements. On 15 faults in eight ordered metals the median error was 41% (57 mJ/m²), 13 were too high, seven of them twofold or more, and only 52 of 75 pairs were in the right order. Cells half as long again moved 14 faults' energies by 1.2 mJ/m² (0.5%) on average, and at most by 9 (2.5%). A search with about three times the starts changed none of 19 boundaries drawn at random. A metal's expansion is an estimate, corrected by the finer mesh's stress and a guessed stiffness, and can differ by 0.05 Å from its relaxed structure's.", "fault_energy_mJ_per_m2": {"r2SCAN": 249, "PBEsol": 270, "RPBE": 229, "LDA": 272}, "agreement": "The methods agree on the sign. They span 43, or 17% of their mean size.", "at_the_fault_r2SCAN": {"energy_for_each_cell_of_the_plane_meV": 414.4, "area_of_that_cell_ang2": 26.63, "on_the_coarser_mesh_mJ_per_m2": 247, "expansion_along_the_normal_ang": 0.06, "nearest_inequivalent_atoms": [{"element": "Pt", "height_ang": -3.42, "neighbours_ang": "1 Ti at 2.741, 1 Ti at 2.748, 1 Pt at 2.752, 1 Pt at 2.761, 2 Pt at 2.767, 2 Pt at 2.773, 2 Pt at 2.780, 2 Ti at 2.804", "bader_charge_e": -0.55}, {"element": "Pt", "height_ang": -3.39, "neighbours_ang": "1 Ti at 2.703, 6 Pt at 2.774, 3 Ti at 2.776, 2 Pt at 2.840", "bader_charge_e": -0.6}, {"element": "Ti", "height_ang": -3.28, "neighbours_ang": "1 Pt at 2.603, 2 Pt at 2.708, 2 Pt at 2.748, 2 Pt at 2.775, 2 Pt at 2.805, 1 Pt at 2.874, 2 Pt at 2.884", "bader_charge_e": 1.69}, {"element": "Ti", "height_ang": -1.15, "neighbours_ang": "1 Pt at 2.703, 2 Pt at 2.729, 4 Pt at 2.772, 2 Pt at 2.777, 2 Pt at 2.803, 1 Ti at 3.034", "bader_charge_e": 1.66}, {"element": "Pt", "height_ang": -1.09, "neighbours_ang": "1 Ti at 2.708, 1 Pt at 2.722, 1 Ti at 2.729, 1 Ti at 2.770, 1 Pt at 2.772, 1 Ti at 2.777, 2 Pt at 2.780, 1 Pt at 2.801, 1 Pt at 2.824, 1 Pt at 2.840, 1 Pt at 2.926", "bader_charge_e": -0.63}, {"element": "Pt", "height_ang": 1.15, "neighbours_ang": "1 Ti at 2.708, 1 Pt at 2.722, 1 Ti at 2.729, 1 Ti at 2.770, 1 Pt at 2.772, 1 Ti at 2.777, 2 Pt at 2.780, 1 Pt at 2.801, 1 Pt at 2.824, 1 Pt at 2.840, 1 Pt at 2.926", "bader_charge_e": -0.63}, {"element": "Pt", "height_ang": 1.26, "neighbours_ang": "1 Ti at 2.603, 2 Pt at 2.752, 2 Pt at 2.772, 2 Ti at 2.773, 2 Pt at 2.778, 2 Pt at 2.801, 1 Pt at 3.076", "bader_charge_e": -0.47}, {"element": "Pt", "height_ang": 3.46, "neighbours_ang": "1 Ti at 2.703, 6 Pt at 2.774, 3 Ti at 2.776, 2 Pt at 2.840", "bader_charge_e": -0.6}, {"element": "Pt", "height_ang": 3.48, "neighbours_ang": "1 Ti at 2.741, 1 Ti at 2.748, 1 Pt at 2.752, 1 Pt at 2.761, 2 Pt at 2.767, 2 Pt at 2.773, 2 Pt at 2.780, 2 Ti at 2.804", "bader_charge_e": -0.55}]}, "starts_on_the_coarser_mesh_r2SCAN": [{"start": "the ideal structure", "atoms": 44, "energy_mJ_per_m2": 247, "sideways_move_from_the_ideal_ang": 0.14, "ended": "as the one given"}, {"start": "the potential's lowest", "atoms": 44, "energy_mJ_per_m2": 247, "sideways_move_from_the_ideal_ang": 0.14}, {"start": "a shake of the best", "atoms": 44, "energy_mJ_per_m2": 247, "sideways_move_from_the_ideal_ang": 0.14}], "perfect_crystal_r2SCAN": {"space_group": "Pm-3m (221)", "unstrained_cell_to_which_the_indices_refer": {"a_ang": 3.921, "b_ang": 3.921, "c_ang": 3.921, "alpha": 90.0, "beta": 90.0, "gamma": 90.0}, "bulk_modulus_at_fixed_shape_and_sites_GPa": 258, "atoms": [{"element": "Pt", "neighbours_ang": "8 Pt at 2.773, 4 Ti at 2.773", "bader_charge_e": -0.57}, {"element": "Ti", "neighbours_ang": "12 Pt at 2.773", "bader_charge_e": 1.7}]}, "structure_r2SCAN": {"space_group": "C2/m (12)", "cell_ang": [[5.545, 0.0, 0.0], [2.773, 4.802, 0.0], [1.266, 0.731, 24.958]], "atoms_ang": ["Pt 4.224 4.040 1.098", "Pt 5.611 1.638 1.098", "Pt 6.997 4.040 1.098", "Ti 2.839 1.639 1.104", "Pt 4.224 0.839 3.358", "Pt 2.838 3.239 3.358", "Pt 1.454 0.839 3.359", "Ti 5.612 3.240 3.395", "Pt 6.999 2.441 5.618", "Pt 5.614 4.840 5.618", "Pt 4.228 2.441 5.611", "Ti 8.388 4.843 5.633", "Pt 4.214 4.036 7.865", "Pt 5.602 1.631 7.865", "Pt 6.987 4.034 7.891", "Ti 2.858 1.650 8.010", "Pt 4.270 0.894 10.193", "Pt 2.909 3.251 10.193", "Pt 1.494 0.862 10.083", "Ti 5.677 3.278 10.132", "Pt 5.446 4.715 12.440", "Pt 6.806 2.358 12.440", "Pt 8.221 4.747 12.551", "Ti 4.038 2.331 12.502", "Pt 5.502 1.573 14.769", "Pt 4.113 3.978 14.769", "Pt 2.728 1.575 14.742", "Ti 6.857 3.959 14.623", "Pt 2.716 3.168 17.015", "Pt 4.102 0.769 17.015", "Pt 5.487 3.168 17.022", "Ti 1.327 0.766 17.001", "Pt 5.491 4.770 19.275", "Pt 6.877 2.370 19.275", "Pt 8.261 4.770 19.275", "Ti 4.103 2.369 19.238", "Pt 5.491 1.569 21.535", "Pt 4.104 3.971 21.535", "Pt 2.718 1.569 21.535", "Ti 6.876 3.970 21.530", "Pt 2.718 3.170 23.796", "Pt 4.104 0.769 23.796", "Pt 5.491 3.170 23.796", "Ti 1.332 0.769 23.796"]}, "run_times": ["r²SCAN relaxation of the perfect crystal, in the DFT code (4 atoms): 29 s on 8 vCPUs (AMD EPYC).", "a search of a boundary's structures on the learned potential PET-MAD (44 atoms): 45 s on 16 vCPUs (AMD EPYC).", "r²SCAN relaxation of a fault, with single points of it and of the perfect crystal, in the DFT code (44 atoms): 1,668 s on 16 vCPUs (AMD EPYC).", "PBEsol search for the perfect crystal's volume, in the DFT code (4 atoms): 9 s on 8 vCPUs (Intel Xeon).", "PBEsol single points on r²SCAN's structures, in the DFT code (44 atoms): 394 s on 16 vCPUs (Intel Xeon).", "RPBE search for the perfect crystal's volume, in the DFT code (4 atoms): 10 s on 8 vCPUs (Intel Xeon).", "RPBE single points on r²SCAN's structures, in the DFT code (44 atoms): 419 s on 16 vCPUs (Intel Xeon 6975P-C).", "LDA search for the perfect crystal's volume, in the DFT code (4 atoms): 8 s on 8 vCPUs (Intel Xeon).", "LDA single points on r²SCAN's structures, in the DFT code (44 atoms): 471 s on 16 vCPUs (Intel Xeon 6975P-C)."]}